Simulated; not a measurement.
{"formula": "ScHfCo2Al4", "space_group": "Amm2", "property": "orbital make-up of the electronic states", "method": {"name": "r²SCAN, with Löwdin's projections of the states", "program": "our DFT code", "known_error": "In our tests on 61 crystals, our DFT code and VASP agreed within 0.05 eV on a centre and 1 point on a share nine times in ten, but another choice of orbitals often changes a share by 10 to 60% of itself, and typically moves a centre by 0.1 eV, or by 0.3 for an early metal's d and 0.7 for a metal's p."}, "notes": ["Our DFT code projects the states on free atoms' orbitals, made orthogonal by Löwdin's method, and our own script averages over energy, so counts and shares are approximate.", "A shell's centre is the mean energy of the middle 80% of its filled states, over all its element's atoms, and its marks are the means around their 10% and 90% points. Its count includes its share of the bonds, so a formally empty shell has one too.", "Energies are from the Fermi level, and states are counted down to −12 eV, or −17 for Sc 3d, Hf 5d and Al 3p. A shell may have gaps between its marks, so its centre is a mean and needn't be a level. Weight in a distant band can pull a mark far out, and the centre too.", "Densities of states are of both spins, and are converged to about 5%, except beside narrow peaks and in dips. Those at the Fermi level are averaged over about 0.1 eV, so beside a steep edge they take in its tail.", "The rest of the states lies in shells that aren't named, such as most elements' outer s, or in no orbital, as between the atoms. Most metals' empty p shells aren't projected on, so their neighbours' counts and shares take in part of that weight.", "The d shell of Sc is wide enough to take in part of the neighbours' states, so its weight in the filled states and at the Fermi level can be too high.", "These states are calculated without spin–orbit coupling, which would split Hf 5d.", "The remaining notes are on the crystal's structure and ground state.", "r²SCAN puts the magnetic metals Cr, Fe and Co too low in energy beside many of their compounds, so one that has been made can seem unstable, most of all where that element is among its competing phases."], "values": {"filled_shells": {"Sc 3d": {"electrons_per_atom": 1.9, "centre_eV": -1.9, "lower_mark_eV": -5.1, "upper_mark_eV": -0.3}, "Hf 5d": {"electrons_per_atom": 3.1, "centre_eV": -2.3, "lower_mark_eV": -5.6, "upper_mark_eV": -0.4}, "Co 3d": {"electrons_per_atom": 8.0, "centre_eV": -1.56, "lower_mark_eV": -3.0, "upper_mark_eV": -0.6}, "Al 3p": {"electrons_per_atom": 2.4, "centre_eV": -3.13, "lower_mark_eV": -6.8, "upper_mark_eV": -0.6}}, "states_at_the_fermi_level_per_eV_per_atom": 0.6, "mean_states_per_eV_per_atom_in_ranges_from_the_fermi_level": {"−1.5 to 0 eV": 1.09, "−0.3 to 0 eV": 0.69, "0 to 0.3 eV": 0.49, "0 to 1.5 eV": 0.47}, "shares_at_the_fermi_level_percent": {"Co 3d": 35, "Al 3p": 26, "Hf 5d": 15, "Sc 3d": 15, "the rest": 9}, "states_at_the_fermi_level_per_eV_per_atom_of_its_element": {"Sc 3d": 0.71, "Hf 5d": 0.73, "Co 3d": 0.85, "Al 3p": 0.31}}, "structure": {"cell": {"a": 6.703, "b": 3.953, "c": 9.336}, "sites": [["Sc", "2a", 0, 0, 0], ["Hf", "2b", 0.5, 0, 0.1324], ["Co", "2a", 0, 0, 0.276], ["Co", "2b", 0.5, 0, 0.8557], ["Al", "4c", 0.198, 0, 0.7156], ["Al", "4c", 0.3027, 0, 0.4176]], "relaxed_in": "r²SCAN", "starting_structure": "a calculated one from the Open Quantum Materials Database"}, "ground_state": {"method": "r²SCAN", "program": "our DFT code", "energy_above_hull_meV_per_atom": 33, "magnetic_order": "none"}, "notes_on_the_results": {"notes": ["Within 1.5 eV of the Fermi level the density of states, per eV and atom and averaged over about 0.1 eV, is highest (1.57) at −1.35 eV. It stays above half of that from −2.33 to −0.33 eV, which reaches beyond those 1.5 eV. Within 1.5 eV of the Fermi level it is lowest (0.24) at +0.70 eV."]}, "run_times": {"this_property": ["Our DFT code, r²SCAN single point with density of states (8 atoms, 600 k-points, 3,240-point k-mesh for the density of states): 55 s on 16 vCPUs (AMD EPYC)."]}}